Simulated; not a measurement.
{"property": "charge levels of a point defect", "host": "bulk 2H-WSe₂", "formula": "WSe2", "space_group": "P6_3/mmc", "defect": "Nb on a site of W", "symbol": "Nb_W", "method": "The defects' values and the gaps are calculated by DFT, and not measured. The main ones are the hybrid HSE06's, with r²SCAN's beside them where those were obtained. The program is the DFT code, a plane-wave PAW code, at 420 eV, with one mean-value k-point in each supercell. In every functional the cell is held at the measured lattice, and the host's sites and the distances between them are r²SCAN's. At each charge r²SCAN relaxed many starts in the small cell (sites, bonds made or broken, spins and random moves), and the best of those in the main cell. HSE06 then relaxed the best few at the charges that might be stable, with further starts where a carrier might settle on one atom. Charged cells have Kumagai and Oba's correction (Phys. Rev. B 89, 195205), by our own code, with the static permittivity. Band edges are the perfect crystal's in the same functional, a hybrid's from a coarse mesh plus r²SCAN's change to a fine one, and they aren't shifted to the measured gap. As a check of the size, r²SCAN's lowest structures were relaxed again in the large cell. There is no spin–orbit coupling, dispersion term or vibrational energy. Each run's spin is collinear and fixed. Open shells with no net spin were tried only on dangling bonds in a covalent crystal, or where some moments had turned over by themselves. Holes on separate anions were mostly tried only with parallel spins, so their net spin is undecided.", "known_error": "Against 60 measured levels of pairs, most of them in Si and none a deep one in an oxide, this method's HSE06 missed by 0.09 eV on average and by at most 0.42, so close levels or spins may be in the wrong order, and 14 of the 60 came out metastable or at or beyond a band's edge. Against 18 measured binding energies HSE06 missed by 0.21 eV on average and by at most 0.74, nearly always binding too strongly. Other functionals' values weren't checked against measurements. Levels in wide-gap oxides and nitrides are probably less sure, since they move with the share of exact exchange. The large cell moved about 95% of r²SCAN's levels and bindings by 0.09 eV or less, though it tends to move a layered host's further. Searching 61 defects again, with three times the random moves, found a lower state in HSE06 for 5 of them, by 0.2 to 0.5 eV, and at 7 of 183 stable charges.", "definitions": "Each charge has the lowest sites, shape and spin that were found for it, so a level may join states on unlike sites. Levels are thermodynamic. Stable charges, structures and unlabelled values are HSE06's. A level at or just beyond an edge is of a localised state, and may lie inside the real gap, above all where HSE06's is too narrow. Another functional's values are for the same charges, from its own valence band, and may lie outside its own gap. They're left out where no such state was obtained in it, or its lowest isn't counted. A state isn't counted if a carrier has over 30% of its weight spread on the far half of the atoms, so shallow, hydrogen-like levels are missing, and such a donor or acceptor shows as charged across the gap. Nor is one in which the host breaks down at an extreme charge, by joining its anions with more holes than the parts bring or by further atoms leaving their sites, though most that have a milder charge's shape do count, as do most pairs with v_O at +2. Such states weren't searched in full. A state's energy is its cell's less the perfect cell's, with its electrons exchanged at the valence band's top and no reservoir for its atoms. Its nearest atoms are in Å from its middle. An atom's moment is the spin in its share of the cell, which can be a neighbour's dangling bond's. A small v is a vacancy.", "notes_with_values_in_HSE06_unless_they_name_another_method": ["Some of these results are doubtful; see the notes after them."], "band_gap_eV": {"HSE06": 1.45, "r2SCAN": 1.1}, "stable_charges_in_HSE06": [-1], "charge_transition_levels": [], "states": [{"method": "HSE06", "charge": -1, "stable_for_fermi_levels_eV": [0.0, 1.45], "net_spin_μB": 0, "structure": "One Nb lies on a 6-fold site of W, with 6 Se at 2.55 Å.", "energy_eV": {"HSE06": 5830.607}, "of_which_Kumagai_Oba_correction_eV": 0.145, "nearest_atoms": ["Nb 0.00 0.00 0.00", "Se -1.67 0.96 1.67", "Se 0.00 -1.93 -1.67", "Se 0.00 -1.93 1.67", "Se -1.67 0.96 -1.67", "Se 1.67 0.97 -1.67", "Se 1.67 0.97 1.67", "W -1.65 2.85 0.00", "W 1.64 -2.86 0.00", "W -3.30 0.00 0.00", "W 3.30 0.00 0.00", "W -1.64 -2.86 0.00", "W 1.65 2.85 0.00"]}], "search": {"charges_tried": [-3, -2, -1, 0, 1, 2, 3], "r2SCAN_relaxations_in_the_small_cell": 282, "r2SCAN_relaxations_in_the_main_cell": 7, "HSE06_relaxations": 3}, "host_crystal": {"lattice": "measured (Schutte et al., Journal of Solid State Chemistry, 1987, doi:10.1016/0022-4596(87)90057-0), with the atoms relaxed in r²SCAN", "primitive_cell_Å": ["3.2820 0.0000 0.0000", "-1.6410 2.8423 0.0000", "0.0000 0.0000 12.9600"], "atoms_Å": ["W 0.0000 1.8949 3.2400", "W 1.6410 0.9474 9.7200", "Se 0.0000 1.8949 8.0526", "Se 1.6410 0.9474 4.9074", "Se 1.6410 0.9474 1.5726", "Se 0.0000 1.8949 11.3874"], "static_permittivity_in_r2SCAN_xx_yy_zz": [14.7, 14.7, 6.8], "supercells": {"small": {"atoms": 72, "nearest_image_Å": 11.4}, "main": {"atoms": 120, "nearest_image_Å": 13.1, "matrix": [[0, -4, 0], [1, 0, 1], [-5, -3, 0]], "k_point": [0.23, 0.27, 0.25]}, "large": {"atoms": 240, "nearest_image_Å": 18.3}}}, "notes_on_the_results": {"notes_with_values_in_HSE06_unless_they_name_another_method": ["Nb_W(0) has a state whose carrier is too diffuse for this cell (33% of it is on the far half of the atoms), which isn't counted. As the cell gives it, it would be stable by up to 0.08 eV, so a level near that band may be missing."]}, "run_times": ["search of many r²SCAN relaxations, four at a time, in the small cell, 7 runs (72 atoms): 704 to 2,230 s each on 16 vCPUs (AMD EPYC).", "r²SCAN relaxation, in the main cell, 8 runs: 81 to 234 s each on 8 vCPUs (AMD EPYC).", "HSE06 band edges, in the primitive cell (6 atoms): 15 s on 32 vCPUs (AMD EPYC).", "r²SCAN band edges, in the primitive cell, 2 runs (6 atoms): 6 to 10 s each on 32 vCPUs (AMD EPYC).", "HSE06 relaxation, in the main cell, 4 runs: 8 to 16 s each on one H100.", "r²SCAN relaxation, in the large cell, 4 runs: 6 to 11 s each on one H100."]}